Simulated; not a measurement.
{"material": "R-3m YOF(0001) on monolayer HfSe₂", "what": "A dielectric film's permittivity, and the inverse capacitance of its ideal interface, calculated in r²SCAN+rVV10", "check_against_measurements": "The interface capacitance from this method failed its check against measurements, so it is only an ideal, abrupt interface's and shouldn't be taken for a real device's. On six measured capacitors it did worse than guessing, being about 60 m²/F too low for two of amorphous Al₂O₃, for which sapphire stood in, and from 7 too low to 9 too high for the others. The permittivities were far better than guessing, but also missed the bars that were set beforehand: the static one through a few crystals with soft modes, and the electronic one narrowly.", "cell": {"method": "Both lattices are from r²SCAN+rVV10 in VASP, and the channel is strained to fit the film. This is the pair's smallest fit, whose faces needn't be those that would grow. The learned potential PET-MAD, with D3's dispersion, relaxed 32 placings and chose the endings and how the two lie, on a thicker channel that was then cut to one layer. r²SCAN+rVV10 in our DFT code then relaxed the stack to 0.01 eV/Å, within any symmetry that it nearly had, and with the channel's furthest plane of atoms held where that potential left it. The DFT runs have no spin. It wasn't searched for unstable modes, and nothing tests whether the two would react.", "film": {"bulk_lattice_lengths_A": [3.786, 3.786, 18.832], "atoms": 24, "thickness_between_outer_atoms_A": 23.7, "plane_at_the_interface_before_relaxing": "1 F"}, "channel": {"bulk_lattice_lengths_A": [3.755, 3.755, 6.19], "atoms": 3, "thickness_between_outer_atoms_A": 3.1, "plane_at_the_interface_before_relaxing": "1 Se", "strain_in_the_plane": "+0.8% and +0.8%"}, "shortest_distance_across": "3.32 Å, from the channel's Se to the film's F"}, "warnings": ["The film meets the channel with a bare cut of its crystal, whose atoms lack neighbours. A real, passivated face may lie further off, and each Å of vacuum adds 11.3 m²/F."], "definitions": "The permittivity is along the film's normal. For a film of thickness t, 1/C per area is t/(ε ε₀) plus this one interface's inverse capacitance, and a capacitor's other interface adds its own. t counts from where the film would begin if all its atoms had the density of its middle, and each Å by which that plane is moved into the film adds 11.29/ε m²/F. A negative value only means that the film acts thinner than t. The added oxide thickness is the same quantity in Å of SiO₂. The channel's quantum capacitance is left out, and is a further term in series, which can be far larger. Here t counts from 1.80 Å above the channel's highest atom. Our DFT code's own output counts t from the input's dielectric_boundary, midway between the two sides, so it prints another value.", "with_relaxed_ions": {"method": "r²SCAN+rVV10, on 8×8 k-points with 0.026 eV of Fermi–Dirac smearing. A charged sheet over the film draws in 3×10¹² electrons per cm², and the values come from a straight line through the potential's change in the film. The ions relax in its field, at 0 K, with the film free along its normal and in shear but clamped in its plane. Constant forces cancel those that the first relaxation left.", "program": "Our DFT code (PAW, 500 eV)", "known_error": "The permittivity was a median of 4% from measurements at room temperature, on 39 crystals, but four of the five measured above 30 came out 18 to 110% too high. The inverse capacitance failed its check, and in trials on about 40 stacks a thicker film, a tighter relaxation or an electrode's finer k-mesh moved it by up to 0.8 m²/F, but for one that then fell into another structure.", "warnings": ["Some of these results are doubtful; see the notes after them."], "errors_from_the_lines_bend_and_any_leak_alone": {"permittivity": 0.8, "inverse_capacitance_m2_per_F": 1.0}, "static_permittivity": 11.3, "inverse_interface_capacitance_m2_per_F": 6.6, "added_oxide_thickness_A": 2.3, "notes_on_the_results": {"warnings": ["The gate stack's results may be inaccurate because the permittivity varies by 7.4% near the middle of the film. Use a thicker film of one material."]}}, "with_frozen_ions": {"method": "r²SCAN+rVV10, on 8×8 k-points with 0.026 eV of Fermi–Dirac smearing. A charged sheet over the film draws in 3×10¹² electrons per cm², and the values come from a straight line through the potential's change in the film. The ions are frozen.", "program": "Our DFT code (PAW, 500 eV)", "known_error": "The permittivity was 5% too high on average, against 36 measured crystals. This inverse capacitance wasn't compared with measurements. A k-mesh twice as fine moved it by up to 0.3 m²/F on ten electrodes. VASP repeated it within 0.5 on five of the six stacks that had a value in both codes.", "warnings": ["Some of these results are doubtful; see the notes after them."], "why_null": "The inverse capacitance's own estimated error is 1.7 m²/F.", "errors_from_the_lines_bend_and_any_leak_alone": {"permittivity": 0.1, "inverse_capacitance_m2_per_F": 2.0}, "electronic_permittivity": 3.11, "inverse_interface_capacitance_m2_per_F": null, "added_oxide_thickness_A": null, "notes_on_the_results": {"warnings": ["The gate stack's results may be inaccurate because the permittivity varies by 3.5% near the middle of the film. Use a thicker film of one material."]}}, "bulk_crystal": {"method": "The dielectric response of the film's bulk crystal in r²SCAN+rVV10, along the film's normal, at 0 K and in a fixed cell", "program": "our DFT code", "known_error": "Against measurements, the electronic value was 5% too high on average (41 crystals). The static one was a median of 5% off (43), but up to 60% too high where a mode is soft, and over three times too high in rutile.", "pressure_at_this_lattice_GPa": 0.0, "static_permittivity": 11.3, "electronic_permittivity": 3.11}, "structure": {"about": "As relaxed above. The first 24 atoms are the film's.", "cell_in_the_plane_A": [[3.786, 0.0], [-1.893, 3.279]], "symbols": "F Y O O Y F F Y O O Y F F Y O O Y F F Y O O Y F Se Hf Se", "positions_A": "0.00 2.19 35.31; -1.89 3.28 34.25; 1.89 1.09 33.69; 0.00 0.00 32.00; 1.89 1.09 31.44; 0.00 2.19 30.39; 1.89 1.09 29.03; 0.00 2.19 27.99; 0.00 0.00 27.43; 0.00 2.19 25.71; -1.89 3.28 25.16; 1.89 1.09 24.11; 1.89 3.28 22.76; 1.89 1.09 21.71; 0.00 2.19 21.16; 1.89 1.09 19.44; 0.00 2.19 18.88; 0.00 0.00 17.84; 0.00 2.19 16.48; 1.89 3.28 15.43; 1.89 1.09 14.87; 1.89 3.28 13.18; 1.89 1.09 12.62; 0.00 2.19 11.57; 0.00 2.19 6.00; 1.89 3.28 7.54; 1.89 1.09 9.08"}, "run_times": ["structure search with the learned potential PET-MAD and D3 (30 atoms): 89 s on 16 vCPUs (AMD EPYC).", "r²SCAN+rVV10 relaxation of the stack in our DFT code (27 atoms): 26 s on 16 vCPUs (AMD EPYC).", "r²SCAN+rVV10 gating of the stack with frozen ions in our DFT code (27 atoms): 37 s on 16 vCPUs (AMD EPYC).", "r²SCAN+rVV10 gating of the stack with relaxed ions in our DFT code (27 atoms): 97 s on 16 vCPUs (AMD EPYC).", "r²SCAN+rVV10 dielectric response of the bulk crystal in our DFT code (6 atoms): 47 s on 16 vCPUs (AMD EPYC)."]}